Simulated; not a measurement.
{"step": "NH* + O* → OH* + N*", "face": "Mo(321)", "about": "Part of a network of reactions for the thermal atomic layer deposition of Mo on itself. The slab was cut from the crystal at rev-vdW-DF2's lattice (a = 3.149 Å), and is 8.2 Å thick, with its lowest 45% of atoms held. It has narrow (110) terraces, between close-packed steps. In rev-vdW-DF2's tests of this slab with Cl, CO and an adatom, a finer k-mesh than the energies' moved an energy of adsorption by up to 0.02 eV (0.9%), a wider cell (where the site was the same) by 0.010 eV (0.5%), and more held layers by 0.007 eV (0.4%), where the percentages are of those energies' mean size.", "method": "Plane-wave PAW DFT in our DFT code. rev-vdW-DF2 made the structures and vibrations, from starts that learned potentials proposed, and r²SCAN+rVV10, optB88-vdW and RPBE are single points on those structures. optB88-vdW is close kin to rev-vdW-DF2, so their agreement shows little, and RPBE has no dispersion, so it binds large fragments too weakly. A star marks what is adsorbed. Each fragment is alone in its cell on a clean face, where a film that grows is crowded and rough. Energies are electronic, with no zero-point energy unless they say so. The slab is Mo66, with its lowest 30 atoms held, in a cell of 1.11 nm² by 25 Å, with a dipole correction. Its k-mesh is 2×2 shifted for structures and 3×3 for energies, which are extrapolated from a Gaussian smearing of 0.2 eV. Each energy had a search for lower electronic states. rev-vdW-DF2's also tested for a magnet, and the other methods have spin only where it found one. Wavenumbers are with the slab held still, so by the reduced mass the stretch of a bond to one of its atoms is too low, by up to about half where that atom is much the lighter. Reactants and products are each at their lowest found, and apart, from runs that aren't among those timed here. Atoms count as bonded within 1.22 times the sum of their covalent radii plus 0.1 Å, and hollows of different stacking aren't told apart.", "search": "The learned potential PET-MAD began 18 scans and 40 guesses with the bonds half made, and refined the lowest, which it also tried at 24 other places. Another learned potential climbed from 32 copies of the lowest tops. DFT tried 2 of the lowest paths, and a lower one may exist. Moves between sites and conformers are taken to be faster than the step. One calculator jumped between all these structures, which is the likely cause of any warning on its trajectory's energy.", "known_errors": ["Against 15 barriers of small molecules on Ru, Rh, Ir and NiAl, derived from measurements (three are those of functionals that match molecular beams, one of them RPBE), the mean absolute error was 0.41 eV (46% of the mean size) in rev-vdW-DF2, 0.50 (55%) in r²SCAN+rVV10, 0.35 (39%) in optB88-vdW and 0.16 (18%) in RPBE. On average rev-vdW-DF2 put the 7 from the gas 0.56 eV (77%) too low, the 5 splittings on the surface 0.29 eV (31%) too low and the 3 recombinations 0.28 eV (22%) too high. In rev-vdW-DF2, 29 differences between them of over 0.2 eV (0.87 on average) were 58% off, and 86% had the right sign. So rev-vdW-DF2 missed our pass mark (0.2 eV and 25%, with differences under 50% off and 85% right in sign). RPBE met it. Trends between faces are barely tested. No measured case had a halogen, a precursor or a large ligand, or was on Mo or a silicide.", "A random 162 steps were searched again on PET-MAD alone, about three times as hard and from another seed. In rev-vdW-DF2 its top was over 0.1 eV lower (about 14% of a typical barrier) in 24, and that much higher in 11. Only 10 of the lower ones were converged saddles that lead to the products, and those were at most 0.5 eV lower.", "As a test of the program alone, VASP made r²SCAN+rVV10 single points on the same structures for 1099 steps of smaller fragments without spin. Its barriers differed from our DFT code's by a mean 0.004 eV (0.6% of their mean size), and by at most 0.03."], "outcome": "The top is a saddle that was converged on DFT's forces, with a negative curvature along its mode. DFT relaxations from its two sides gave the structures before and after it. Those could stop at 0.05 eV/Å, so either may be a shelf and no true minimum.", "top_above_the_reactants_eV": {"rev-vdW-DF2": 0.89, "r²SCAN+rVV10": 1.0, "optB88-vdW": 0.91, "RPBE": 0.94, "range": "0.11 eV, 12% of their mean size (0.11 eV without RPBE)"}, "reaction_energy_eV": {"rev-vdW-DF2": 0.52, "r²SCAN+rVV10": 0.54, "optB88-vdW": 0.51, "RPBE": 0.38, "range": "0.16 eV, 33% of their mean size (0.03 eV without RPBE)", "signs": "agree"}, "rates": {"about": "By transition-state theory, at kT/h over the highest in free energy of the top and the two sides, with no tunnelling, diffusion or count of equivalent paths. Where two fragments meet, a constant is per site, and is to be multiplied by both coverages. The adsorbate's atoms vibrate harmonically on a rigid slab, with imaginary modes and those under 50 cm⁻¹ raised to that, which understates the entropy of what is loosely bound.", "°C": [200, 300, 400], "forward": {"rev-vdW-DF2_zero_point_change_to_the_top_eV": -0.12, "rev-vdW-DF2_prefactor_over_the_top_at_300_°C_per_s": "6.1e+12", "log10_rate_constant_per_s": {"rev-vdW-DF2": [4.6, 6.0, 7.1], "r²SCAN+rVV10": [3.4, 5.0, 6.2], "optB88-vdW": [4.4, 5.8, 6.9], "RPBE": [4.1, 5.6, 6.7], "range": [1.2, 1.0, 0.9], "range_without_RPBE": [1.2, 1.0, 0.9]}}, "backward": {"rev-vdW-DF2_zero_point_change_to_the_top_eV": -0.12, "rev-vdW-DF2_prefactor_over_the_top_at_300_°C_per_s": "2.8e+12", "log10_rate_constant_per_s": {"rev-vdW-DF2": [9.8, 10.3, 10.6], "r²SCAN+rVV10": [8.8, 9.5, 9.9], "optB88-vdW": [9.5, 10.0, 10.3], "RPBE": [7.7, 8.6, 9.1], "range": [2.1, 1.7, 1.5], "range_without_RPBE": [1.0, 0.8, 0.7]}}}, "in_rev-vdW-DF2": {"apart": {"NH*": "N to 3 Mo", "O*": "O to 3 Mo", "N*": "N to 3 Mo", "OH*": "O to 2 Mo"}, "along_the_path": {"before": {"eV_against_the_top_on_the_structures_mesh": -0.85, "parting_N1–H2_Å": 1.03, "forming_H2–O3_Å": 2.58, "bonded": "N to 3 Mo; O to 2 Mo"}, "top": {"eV_against_the_top_on_the_structures_mesh": 0.0, "parting_N1–H2_Å": 1.37, "forming_H2–O3_Å": 1.2, "bonded": "N to 3 Mo; O to 2 Mo"}, "after": {"eV_against_the_top_on_the_structures_mesh": -0.26, "parting_N1–H2_Å": 2.46, "forming_H2–O3_Å": 0.98, "bonded": "N to 3 Mo; O to 2 Mo"}}, "at_the_top": {"bonds_to_the_slab_Å": {"N1–Mo(s)": [2.0, 2.06, 2.1], "O3–Mo(s)": [2.04, 2.05]}, "own_bonds_Å": {"H2–O3": 1.2}, "bader_charge_e": -1.85, "bader_charges_e": {"N1": -1.28, "H2": 0.54, "O3": -1.11}, "work_function_eV": {"clean": 4.45, "with_it": 4.62}, "d_band_centre_of_the_bonded_atoms_when_clean_eV": -0.19, "largest_move_of_a_slab_atom_Å": 0.13, "wavenumbers_cm-1": "1369i 282 308 373 409 528 692 1185 1262", "structure_Å": "N1 0.00 0.00 0.21; H2 -0.71 -0.86 1.00; O3 -1.49 -1.73 1.29; Mo(s) -1.08 -0.60 -1.48; Mo(s) -0.14 1.86 -0.66; Mo(s) 1.80 -0.10 -0.63; Mo(s) -1.02 -3.29 0.05; Mo(s) -3.10 -1.41 0.08"}}, "run_times": ["a search for a fragment's poses with the learned potential PET-MAD (68 atoms): 96 s on 16 vCPUs (AMD EPYC).", "a search for a step's saddles with the learned potential PET-MAD (69 atoms): 389 s on 16 vCPUs (AMD EPYC).", "rev-vdW-DF2 search for a saddle and its ends in our DFT code, with the learned potential PET-MAD choosing the steps (69 atoms): 691 s on 16 vCPUs (AMD EPYC).", "rev-vdW-DF2 relaxation of a slab in our DFT code (66 atoms): 29 s on 16 vCPUs (AMD EPYC).", "rev-vdW-DF2 single point on a slab in our DFT code, with a search for lower electronic states, 3 runs (66 to 69 atoms): 16 to 1,096 s each on 16 vCPUs (AMD EPYC, Intel Xeon).", "r²SCAN+rVV10 single point on a slab in our DFT code, with a search for lower electronic states, 2 runs (66 to 69 atoms): 117 to 241 s each on 16 vCPUs (AMD EPYC).", "optB88-vdW single point on a slab in our DFT code, with a search for lower electronic states, 2 runs (66 to 69 atoms): 36 to 80 s each on 16 vCPUs (AMD EPYC).", "RPBE single point on a slab in our DFT code, with a search for lower electronic states, 2 runs (66 to 69 atoms): 34 to 58 s each on 16 vCPUs (AMD EPYC).", "searches for saddles and their ends with a learned potential, and not DFT (69 atoms): 13 s on one shared H100.", "rev-vdW-DF2 force constants of an adsorbate by finite differences in our DFT code (69 atoms): 416 s on 16 vCPUs (Intel Xeon)."]}